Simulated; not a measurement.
{"formula": "Rb3Ag2CoCl9", "space_group": "P-3m1", "property": "band gap", "method": {"name": "HSE06, without phonons or spin–orbit coupling", "program": "dft", "known_error": "In our tests HSE06 left no gap in two magnets that are measured to have one of about 1 eV or more."}, "notes": ["The calculation keeps the crystal's symmetry, so it could miss a gap that needs orbitals or charges to order, or atoms to pair.", "The remaining notes are on the crystal's structure and ground state.", "r²SCAN+U+rVV10 can choose the wrong magnetic order, or give one to a crystal that really has none."], "caution": "The crystal's structure or ground state is in some doubt; see the notes after the results.", "structure": {"cell": {"a": 7.074, "c": 8.662}, "sites": [["Rb", "1a", 0, 0, 0], ["Rb", "2d", "1/3", "2/3", 0.3363], ["Ag", "2d", "1/3", "2/3", 0.8304], ["Co", "1b", 0, 0, 0.5], ["Cl", "3e", 0.5, 0, 0], ["Cl", "6i", 0.1613, 0.8387, 0.6604]], "relaxed_in": "r²SCAN+U+rVV10 (U = 2.3 eV on Co)", "starting_structure": "a calculated one from the Alexandria database"}, "values": {"band_gap_eV": 0.0, "sizes_of_the_largest_moments_within_atomic_spheres_μB": {"Co": 2.59}}, "ground_state": {"method": "r²SCAN+U+rVV10", "program": "dft", "energy_above_hull_meV_per_atom": 22, "band_gap_eV": 0.0, "magnetic_order": "antiferromagnetic"}, "notes_on_the_results": {"notes": ["The remaining notes are on the crystal's structure and ground state.", "The ground state's Fermi level lies about 0.5 eV below a gap of about 1.9 eV, with 4 holes between them for every 30 atoms.", "The crystal comes out as a metal with its U, which suits insulators: a U favours moments, and an order of charges or orbitals that would open a gap can be missed."]}, "run_times": {"this_property": ["HSE06 single point with band energies, 2 runs (30 atoms, 9 k-points, bands at 8 k-points, spin-polarised): 1.8 to 2.0 min each on 32 vCPUs (Intel Xeon).", "PBEsol+U single point, 2 runs (30 atoms, 4 k-points, spin-polarised): 14 to 18 s each on 4 vCPUs (Intel Xeon).", "PBEsol+U search for the lowest filling of the orbitals (30 atoms, 4 k-points, spin-polarised, light settings): 8.2 min on 4 vCPUs (Intel Xeon).", "Together these used 2.7 vCPU-hours."]}}